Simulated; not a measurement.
{"formula": "Ba6RuAu", "space_group": "R-3", "property": "magnetic ground state among collinear orders", "method": {"name": "r²SCAN", "program": "dft", "known_error": "On metals with no moment on V to Ni or in an f shell in our tests, it told rightly whether a magnet has a net moment or is an antiferromagnet in 4 of 7, gave moments to 7 of 18 that have no magnetic order, and made weak magnets' moments several times too large. Its competing phases and elements may have used any of our builds. Put on one zero, their energies agreed within 0.13 meV per atom in nine of ten, but about one magnetic run in fifty ended in another state."}, "notes": ["The moments are spins alone, and a site's is that within a sphere whose radius is about 0.4 of its atom's shortest bond.", "The values with spin–orbit coupling rest on a further run, with no atom moved and the spins started along c. All the others leave it out.", "r²SCAN can give a metal moments that are too large, or that the real one lacks, and can choose the wrong order."], "caution": "Some of these results are doubtful; see the notes after them.", "structure": {"cell": {"a": 7.801, "c": 22.595}, "sites": [["Ba", "18f", 0.0042, 0.3169, 0.0786], ["Ru", "3a", 0, 0, 0], ["Au", "3b", 0, 0, 0.5]], "relaxed_in": "r²SCAN", "starting_structure": "a calculated one from the Alexandria database"}, "values": {"magnetic_order": "ferromagnetic", "kind_of_order_is_decided_in_this_method": false, "net_moment_μB_per_formula_unit": 1.06, "magnetisation_T": 0.031, "site_moments_μB": {"Ru": 0.1}, "spin_polarisation_at_fermi_level_percent": -4, "with_spin_orbit": {"net_spin_moment_μB_per_formula_unit": 1.09}, "without_it_on_the_same_k_points": {"net_spin_moment_μB_per_formula_unit": 1.08}, "list_of_orders": [{"order": "parallel spins", "energy_meV_per_magnetic_atom": 0}, {"order": "no moments", "energy_meV_per_magnetic_atom": 48}]}, "ground_state": {"method": "r²SCAN", "program": "dft", "energy_above_hull_meV_per_atom": 84}, "notes_on_the_results": {"notes": ["A rougher run with slight opposed spins ended close enough in energy to parallel spins that those may not be the lowest, so the kind of order isn't decided.", "By their coarse meshes of k-points, the list's energies can be several meV off.", "The polarisation is averaged over about 0.1 eV, and is negative since it favours the minority spin.", "This is the lowest state found from five collinear starts. The list's distances and energies, per Ru, are from rougher runs with fewer k-points, on the structure relaxed from parallel spins. With the two compared states relaxed and with the full k-points, the best other state lies 50 meV per Ru higher. Most of the moment lies outside the spheres of the atoms that count as magnetic, so these energies aren't couplings between those atoms' spins. One rougher run, whose opposed spins are slight within the atomic spheres, ended 6.1 meV per Ru above parallel spins, and isn't counted among the other states. So parallel spins may lead by less or not at all."]}}